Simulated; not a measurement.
{"formula": "PbWO4", "space_group": "I4_1/a", "property": "the thermal expansion, the Grüneisen parameter, and the volume and bulk modulus when warm", "method": {"name": "quasi-harmonic phonons, starting from the crystal as relaxed in r²SCAN", "program": "The DFT code; the learned potential PET-OMAD; the learned potential PET-MAD; the learned potential PET-OMat", "settings": {"functional": "PBEsol", "axes": true}, "run_in": "PBEsol", "by_quantity": ["bulk modulus: PBEsol, Reuss's bound at 300 K, on the crystal relaxed again in that", "Grüneisen parameter: PBEsol, quasi-harmonic to first order, at 300 K, on the crystal relaxed again in that", "heat capacity: PBEsol, quasi-harmonic to first order, at constant pressure, with the electrons' part, if any, at 300 K, on the crystal relaxed again in that", "linear thermal expansion: PBEsol, quasi-harmonic to first order, at 300 K, on the crystal relaxed again in that; a mean over directions"], "in_general": "Phonons at a few wavevectors are calculated with the crystal pulled and pushed, after relaxing it in the chosen functional. Grüneisen's relation gives the expansion, at the volume of 0 K. Further anharmonicity and magnetic disorder are left out. For 50 simple crystals at 300 K, PBEsol and r²SCAN were typically 5–10% off measurement, and one time in ten a quarter off (Adachi, 2009; Corruccini and Gniewek, 1961; others). The DFT code gives the forces and stresses. Our own scripts take the compliance and the phonons by finite differences, and sum over the modes. Learned potentials, on structures that they relaxed, usually guide the choice of wavevectors and swelling.", "caveats": ["Learned potentials only chose its wavevectors and screened its stability.", "Here the full approximation takes each frequency as a straight line in the strain. In our test on seven cubic crystals, a fifth to a third of its rise over the first-order value came from that simplification.", "This first-order formula was chosen here over the full quasi-harmonic one because it matched measured expansions better, and this crystal may have been among those compared."]}, "caution": "Some of these results are doubtful; see the notes after them.", "values": {"mean_linear_thermal_expansion_at_300_K_by_PBEsol_in_10⁻⁶/K": 16.2, "mean_linear_thermal_expansion_from_300_to_1000_K_by_PBEsol_in_10⁻⁶/K": null, "mean_Grüneisen_parameter_at_300_K_by_PBEsol": 1.6, "thermal_pressure_coefficient_at_300_K_by_PBEsol_in_MPa/K": 3.5, "Reuss_bulk_modulus_at_300_K_by_PBEsol_in_GPa": "69.1 (and 73.7 at 0 K without vibrations)", "heat_capacity_at_constant_pressure_at_300_K_by_PBEsol_in_J/(K·mol_of_atoms)": 20.1, "volume_at_300_K_with_vibrations_by_PBEsol_in_Å³_per_atom": "15.06 (and 14.82 without them)", "mean_linear_thermal_expansion_at_300_K_in_the_full_quasi-harmonic_approximation_by_PBEsol_in_10⁻⁶/K": 18.2, "share_of_the_positive_part_of_the_expansion_at_300_K_that_modes_with_a_negative_Grüneisen_parameter_cancel_by_PBEsol_in_%": 0, "thermal_expansion_along_a_at_300_K_by_PBEsol_in_10⁻⁶/K": 11.4, "thermal_expansion_along_b_at_300_K_by_PBEsol_in_10⁻⁶/K": 11.4, "thermal_expansion_along_c_at_300_K_by_PBEsol_in_10⁻⁶/K": 25.8, "lowest_thermal_expansion_in_any_direction_at_300_K_by_PBEsol_in_10⁻⁶/K": 11.4, "highest_thermal_expansion_in_any_direction_at_300_K_by_PBEsol_in_10⁻⁶/K": 25.8}, "structure": {"origin_choice": 2, "cell": {"a": 5.482, "c": 12.029}, "sites": [["Pb", "4a", 0, 0.25, 0.125], ["W", "4b", 0, 0.25, 0.625], ["O", "16f", 0.1412, 0.0182, 0.7073]], "relaxed_in": "r²SCAN", "starting_structure": "a measured one from the Crystallography Open Database"}, "notes_on_the_results": {"notes": ["Thermal expansion, quasi-harmonic to first order, in the DFT code with PBEsol, after relaxing the crystal again in that method, to 14.82 Å³ per atom. The phonons are frozen waves at 3 special wavevectors, in supercells of up to 24 atoms, with the crystal pulled and pushed by up to 0.8%. As a check, a set that samples the zone more coarsely (2 special wavevectors, in supercells of up to 24 atoms) gives a mean coefficient of 16.1 × 10⁻⁶/K and a mean Grüneisen parameter of 1.59. Along an axis the two sets differ by up to 0.1. Both sets were chosen by the learned potentials PET-OMAD and PET-MAD, which give 16.3 and 23.3 × 10⁻⁶/K for the mean coefficient, on structures that the potentials relaxed and DFT didn't.", "At 300 K the mean linear coefficient is 16.2 × 10⁻⁶/K: 11.4 across c and 25.8 along c. The mean coefficient is 12.9 at 100 K, 15.3 at 200 K, 16.6 at 400 K, 16.8 at 500 K and 17.0 at 700 K. By 1000 K its length along an axis has changed by over 1.7%, beyond which this first-order theory isn't trusted. At face value, and if the crystal stays solid, it gives 17.1 at 1000 K, 17.2 at 1300 K and an average of 16.9 from 300 to 1000 K, which isn't counted as a result. The modes and the stiffness are kept as at 0 K, so a real crystal's coefficient usually rises further when hot.", "At 300 K the coefficient is the mean Grüneisen parameter, 1.60, times the heat capacity, 2.19 J/(K cm³), over three times the bulk modulus, 72.2 GPa by Reuss's bound, all at the volume that zero-point motion gives at 0 K. The first two multiply to the thermal pressure coefficient, by which the pressure rises at fixed volume: 3.50 MPa/K. The full quasi-harmonic approximation, which lets the crystal soften as it swells, gives 18.2 × 10⁻⁶/K, and in insulators tends to overshoot. Here the full approximation takes each frequency as a straight line in the strain. In our test on seven cubic crystals, a fifth to a third of its rise over the first-order value came from that simplification.", "The lowest third of the modes, at 71 cm⁻¹ on average and with 49% of their kinetic energy on Pb, have a Grüneisen parameter of 2.79, and add 11.8 × 10⁻⁶/K to the mean coefficient. For the middle third (234 cm⁻¹, 94% on O) those are 0.87 and 3.3, and for the highest (656 cm⁻¹, 93% on O) 0.50 and 1.0. In the coarser set of wavevectors the parameters differ from these by up to 0.02, and the frequencies by up to 1%. Modes with a negative Grüneisen parameter cancel under 1% of what the rest adds. In the coarser set that share is 0%.", "If the cell were held, the thermal pressure would grow by 3.40 across c and 3.61 along c, in MPa/K. The compliances that turn that into strain, at the volume of 0 K, are S₁₁ + S₁₂ = 8.16, S₁₃ = −4.54 and S₃₃ = 15.7 per TPa.", "Zero-point motion changes the static crystal's volume by +0.54%, and warming to 300 K by a further +1.14%, which makes 15.06 Å³ per atom. That takes the bulk modulus from the static crystal's 73.7 GPa to 69.1. The heat capacity at 300 K is 19.7 J/(K·mol of atoms) at constant volume, and 20.1 at constant pressure.", "The calculated modes' frequencies follow, in cm⁻¹ at the volume of 0 K, with each one's Grüneisen parameter under an even pressure in brackets. At the zone-boundary point q = (0, 0, 1), which stands for 25.0% of the zone: 2 × 34 (2.60), 2 × 48 (4.58), 2 × 72 (1.24), 2 × 79 (3.33), 2 × 87 (1.47), 2 × 93 (3.26), 2 × 139 (0.40), 2 × 165 (2.42), 2 × 166 (0.62), 2 × 267 (0.59), 2 × 311 (0.39), 2 × 333 (0.84), 2 × 352 (0.72), 2 × 374 (0.85), 2 × 747 (0.22), 2 × 761 (0.29), 2 × 817 (0.20), 2 × 897 (0.16). At q = (1/2, 0, 1/2), which stands for 50.0% of the zone: 38 (1.15), 52 (5.86), 54 (3.23), 59 (3.33), 65 (2.39), 66 (3.50), 73 (3.03), 84 (3.89), 87 (2.21), 92 (2.47), 92 (1.43), 100 (1.48), 150 (1.38), 158 (0.70), 165 (−0.01), 172 (0.14), 187 (2.11), 225 (1.57), 245 (0.18), 289 (0.86), 290 (0.95), 302 (0.57), 314 (0.80), 337 (0.50), 345 (0.77), 355 (0.66), 358 (0.70), 362 (0.84), 746 (0.19), 751 (0.23), 754 (0.21), 767 (0.26), 790 (0.26), 851 (0.23), 895 (0.14), 899 (0.18). At q = (1/2, 1/2, 0), which stands for 25.0% of the zone: 2 × 42 (2.21), 2 × 58 (2.45), 2 × 63 (2.22), 2 × 71 (2.86), 2 × 88 (4.02), 2 × 97 (2.71), 2 × 152 (1.33), 2 × 163 (0.40), 2 × 189 (2.14), 2 × 266 (0.39), 2 × 306 (0.63), 2 × 337 (0.74), 2 × 349 (0.72), 2 × 360 (0.67), 2 × 754 (0.20), 2 × 761 (0.24), 2 × 808 (0.24), 2 × 897 (0.15). Here q is in the reciprocal axes of the conventional cell.", "In DFT the crystal is stable at the wavevectors that were calculated, near the volume that zero-point motion gives it, and hasn't been tested elsewhere. It is stable throughout the zone in the learned potentials PET-OMAD, PET-MAD and PET-OMat, on structures that the potentials relaxed and DFT didn't. Left out are defects, melting and other changes of phase, and any anharmonicity beyond the modes' shift with strain."]}, "run_times": {"this_calculation": ["PBEsol single point, 145 runs: from 3 s (12 atoms, 75 k-points) to 1.9 min (24 atoms, 50 k-points) on 4 vCPUs (Intel Xeon), summing to 1.7 h.", "PBEsol relaxation (12 atoms, 75 k-points, 7 steps): 16 s on 4 vCPUs (Intel Xeon).", "PBEsol relaxation (12 atoms, 200 k-points, 2 steps): 5 s on 16 vCPUs (AMD EPYC).", "The learned potential PET-OMAD, relaxation, and quasi-harmonic phonons in supercells (12-atom unit cell): 93 s on 4 vCPUs (AMD EPYC).", "The learned potential PET-MAD, relaxation, and quasi-harmonic phonons in supercells (12-atom unit cell): 2.3 min on 4 vCPUs (AMD EPYC).", "The learned potential PET-OMat, relaxation, and quasi-harmonic phonons in supercells (12-atom unit cell): 92 s on 4 vCPUs (AMD EPYC).", "Together these used 7.1 vCPU-hours."]}}